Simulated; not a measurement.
{"formula": "Pd", "space_group": "P6_3/mmc", "property": "orbital make-up of the electronic states", "method": {"name": "r²SCAN, with Löwdin's projections of the states", "program": "our DFT code", "known_error": "In our tests on 61 crystals, our DFT code and VASP agreed within 0.05 eV on a centre and 1 point on a share nine times in ten, but another choice of orbitals often changes a share by 10 to 60% of itself, and typically moves a centre by 0.1 eV, or by 0.3 for an early metal's d and 0.7 for a metal's p."}, "notes": ["Our DFT code projects the states on free atoms' orbitals, made orthogonal by Löwdin's method, and our own script averages over energy, so counts and shares are approximate.", "A shell's centre is the mean energy of the middle 80% of its filled states, over all its element's atoms, and its marks are the means around their 10% and 90% points. Its count includes its share of the bonds, so a formally empty shell has one too.", "Energies are from the Fermi level, and states are counted down to −12 eV. A shell may have gaps between its marks, so its centre is a mean and needn't be a level. Weight in a distant band can pull a mark far out, and the centre too.", "Densities of states are of both spins, and are converged to about 5%, except beside narrow peaks and in dips. Those at the Fermi level are averaged over about 0.1 eV, so beside a steep edge they take in its tail.", "The rest of the states lies in shells that aren't named, such as most elements' outer s, or in no orbital, as between the atoms. Most metals' empty p shells aren't projected on, so their neighbours' counts and shares take in part of that weight."], "caution": "The crystal's structure or ground state is in some doubt; see the notes after the results.", "values": {"filled_shells": {"Pd 4d": {"electrons_per_atom": 9.3, "centre_eV": -2.54, "lower_mark_eV": -4.6, "upper_mark_eV": -0.5}}, "states_at_the_fermi_level_per_eV_per_atom": 1.37, "mean_states_per_eV_per_atom_in_ranges_from_the_fermi_level": {"−1.5 to 0 eV": 1.81, "−0.3 to 0 eV": 1.83, "0 to 0.3 eV": 1.28, "0 to 1.5 eV": 0.47}, "shares_at_the_fermi_level_percent": {"Pd 4d": 94, "the rest": 6}, "states_at_the_fermi_level_per_eV_per_atom_of_its_element": {"Pd 4d": 1.29}}, "structure": {"cell": {"a": 2.749, "c": 4.594}, "sites": [["Pd", "2c", "1/3", "2/3", 0.25]], "relaxed_in": "r²SCAN", "starting_structure": "a calculated one from the Alexandria database"}, "ground_state": {"method": "r²SCAN", "program": "our DFT code", "energy_above_hull_meV_per_atom": 33, "magnetic_order": "ferromagnetic"}, "notes_on_the_results": {"notes": ["Within 1.5 eV of the Fermi level the density of states, per eV and atom and averaged over about 0.1 eV, is highest (2.51) at −0.35 eV. Within 1.5 eV of the Fermi level it is lowest (0.22) at +0.70 eV.", "The remaining notes are on the crystal's structure and ground state.", "Another structure of this formula, a measured one (COD 9008478) in space group Fm-3m, lies 33 meV per atom below the crystal.", "DFT often gives a metal weak moments that the real one lacks, so this one's may not be real."]}, "run_times": {"this_property": ["Our DFT code, r²SCAN single point with density of states (2 atoms, 1,800 k-points, 10,206-point k-mesh for the density of states, spin-polarised): 20 s on 4 vCPUs (AMD EPYC)."]}}